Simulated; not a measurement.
{"formula": "BaPtSb", "space_group": "P-6m2", "property": "surface energy and work function", "of": {"face": "(1 0 -1 0)", "terminations": ["Pt, with Sb at 1.31 Å beneath it as cut", "Ba, with Sb at 1.31 Å beneath it as cut"]}, "method": {"name": "r²SCAN+rVV10 on a slab", "program": "dft", "known_error": "In our r²SCAN tests, work functions were 0.2 eV too low on average and up to 0.7 (37 faces of 16 crystals), and five elements' mean surface energies within 21% of measurement; compounds' are untested."}, "notes": ["The surface stress is rough: in our test on one face of a metal, it went from 0.8 to 1.9 N/m with the mesh and the thickness.", "The cut breaks 17.9 Ba–Pt (3.59 Å), 9.0 Ba–Sb (3.59 Å) and 4.5 Pt–Sb (2.63 Å) bonds per nm², for the two new faces together.", "The slab's two sides differ, so its energy and stress are their means, and any pair of numbers is in the order of the terminations.", "The slab is bare and stoichiometric. A learned potential (PET-OMat) chose its cut and starting positions, from which r²SCAN+rVV10 relaxed it, with its middle held. A reconstruction may have been missed, and no other thickness was tried.", "The values leave out spin–orbit coupling."], "caution": "The crystal's structure or ground state is in some doubt; see the notes after the results.", "values": {"mean_surface_energy_J_per_m2": 1.11, "work_function_eV": [4.98, 1.94], "mean_tensile_surface_stress_averaged_over_directions_N_per_m": -0.8, "outer_atoms_move_out_from_slab_middle_A": [{"Pt": -0.32}, {"Ba": -0.4}]}, "structure": {"cell": {"a": 4.554, "c": 4.896}, "sites": [["Ba", "1a", 0, 0, 0], ["Pt", "1d", "1/3", "2/3", 0.5], ["Sb", "1f", "2/3", "1/3", 0.5]], "relaxed_in": "r²SCAN+rVV10", "starting_structure": "a calculated one from the Materials Project", "slab": {"atoms": 12, "thickness_A": 15.8, "surface_cell": {"a": 4.55, "b": 4.9, "gamma": 90.0}}}, "ground_state": {"method": "r²SCAN+rVV10", "program": "dft", "energy_above_hull_meV_per_atom": 0, "magnetic_order": "none"}, "notes_on_the_results": {"notes": ["Another cut of this face gives 1.07 J/m², as the mean of its two sides.", "Another cut of this face gives 1.12 J/m², as the mean of its two sides.", "The remaining notes are on the crystal's structure and ground state.", "Only estimates put some other structures of this formula higher, so one may still be lower. They rest partly on a stored DFT result in the DFT code's r²SCAN, shifted by a fit to the scale of the DFT code's r²SCAN+rVV10, and partly on a structure that a learned potential relaxed, and DFT didn't."]}, "run_times": {"this_property": ["The learned potential PET-OMat, first guess at the structure, which DFT may not use (3 atoms): 15 s on 4 vCPUs (AMD EPYC).", "The learned potential PET-OMat, screening and relaxations of candidate slabs, 3 runs (at most 112 atoms): from 26 s (1 face) to 2.2 min (12 faces) on 16 vCPUs (AMD EPYC), summing to 3.1 min.", "r²SCAN+rVV10 relaxation in a fixed cell, 5 runs (cell with vacuum): from 28 s (12 atoms, 64 k-points, 5 steps) to 64 s (24 atoms, 36 k-points, 6 steps) on 16 vCPUs (AMD EPYC), summing to 4.0 min.", "r²SCAN+rVV10 single point, 7 runs: from 22 s (12 atoms, 144 k-points, cell with vacuum) to 65 s (24 atoms, 72 k-points, cell with vacuum) on 16 vCPUs (AMD EPYC), summing to 4.5 min.", "r²SCAN+rVV10 single point, 3 runs: from 56 s (3 atoms, 2,448 k-points) to 1.9 min (3 atoms, 3,168 k-points) on 4 vCPUs (AMD EPYC), summing to 4.2 min.", "Together these used 3.4 vCPU-hours.", "These runs were for 5 cuts of its faces together."]}}